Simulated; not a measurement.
{"formula": "Ti3CoTe", "space_group": "P2_1/m", "property": "orbital make-up of the electronic states", "method": {"name": "r²SCAN, with Löwdin's projections of the states", "program": "our DFT code", "known_error": "In our tests on 61 crystals, our DFT code and VASP agreed within 0.05 eV on a centre and 1 point on a share nine times in ten, but another choice of orbitals often changes a share by 10 to 60% of itself, and typically moves a centre by 0.1 eV, or by 0.3 for an early metal's d and 0.7 for a metal's p."}, "notes": ["Our DFT code projects the states on free atoms' orbitals, made orthogonal by Löwdin's method, and our own script averages over energy, so counts and shares are approximate.", "A shell's centre is the mean energy of the middle 80% of its filled states, over all its element's atoms, and its marks are the means around their 10% and 90% points. Its count includes its share of the bonds, so a formally empty shell has one too.", "Energies are from the Fermi level, and states are counted down to −12 eV, or −17 for Ti 3d, Te 5s and Te 5p. A shell may have gaps between its marks, so its centre is a mean and needn't be a level. Weight in a distant band can pull a mark far out, and the centre too.", "Densities of states are of both spins, and are converged to about 5%, except beside narrow peaks and in dips. Those at the Fermi level are averaged over about 0.1 eV, so beside a steep edge they take in its tail.", "The rest of the states lies in shells that aren't named, such as most elements' outer s, or in no orbital, as between the atoms. Most metals' empty p shells aren't projected on, so their neighbours' counts and shares take in part of that weight.", "These states are calculated without spin–orbit coupling, which would split Te 5p."], "caution": "The crystal's structure or ground state is in some doubt; see the notes after the results.", "values": {"filled_shells": {"Ti 3d": {"electrons_per_atom": 3.0, "centre_eV": -1.67, "lower_mark_eV": -4.5, "upper_mark_eV": -0.3}, "Co 3d": {"electrons_per_atom": 7.9, "centre_eV": -2.31, "lower_mark_eV": -3.4, "upper_mark_eV": -1.0}, "Te 5s": {"electrons_per_atom": 1.7, "centre_eV": -13.09, "lower_mark_eV": -13.6, "upper_mark_eV": -10.7}, "Te 5p": {"electrons_per_atom": 4.5, "centre_eV": -4.98, "lower_mark_eV": -6.4, "upper_mark_eV": -2.8}}, "states_at_the_fermi_level_per_eV_per_atom": 0.61, "mean_states_per_eV_per_atom_in_ranges_from_the_fermi_level": {"−1.5 to 0 eV": 0.98, "−0.3 to 0 eV": 0.91, "0 to 0.3 eV": 0.68, "0 to 1.5 eV": 1.01}, "shares_at_the_fermi_level_percent": {"Ti 3d": 77, "Co 3d": 10, "Te 5p": 2, "the rest": 10}, "states_at_the_fermi_level_per_eV_per_atom_of_its_element": {"Ti 3d": 0.79, "Co 3d": 0.32, "Te 5s": 0.009, "Te 5p": 0.068}}, "structure": {"cell": {"a": 7.041, "b": 3.753, "c": 7.136, "beta": 114.65}, "sites": [["Ti", "2e", 0.0241, 0.25, 0.2113], ["Ti", "2e", 0.3254, 0.25, 0.9145], ["Ti", "2e", 0.6877, 0.25, 0.408], ["Co", "2e", 0.0843, 0.25, 0.5948], ["Te", "2e", 0.6719, 0.25, 0.7993]], "relaxed_in": "r²SCAN", "starting_structure": "a calculated one from the Alexandria database"}, "ground_state": {"method": "r²SCAN", "program": "our DFT code", "energy_above_hull_meV_per_atom": 125, "magnetic_order": "ferromagnetic", "kind_of_order_is_decided_in_this_method": false}, "notes_on_the_results": {"notes": ["Within 1.5 eV of the Fermi level the density of states, per eV and atom and averaged over about 0.1 eV, is highest (1.59) at the upper end of that range. Within 1.5 eV of the Fermi level it is lowest (0.61) at +0.05 eV.", "The remaining notes are on the crystal's structure and ground state.", "The magnetic order is undecided, since the lowest states are too close to rank with confidence. DFT often gives a metal weak moments that the real one lacks, so this one's may not be real."]}, "run_times": {"this_property": ["Our DFT code, r²SCAN single point with density of states (10 atoms, 360 k-points, 1,980-point k-mesh for the density of states, spin-polarised): 1.9 min on 16 vCPUs (AMD EPYC)."]}}